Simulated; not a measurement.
{"formula": "CoGa2", "space_group": "Cmcm", "property": "relaxed structure and formation energy", "method": {"name": "r²SCAN", "program": "dft", "known_error": "On magnetic metals in our tests, it missed measured formation enthalpies by 0.08 eV per atom and volumes by 2% on average. Its competing phases and elements may have used any of our builds. Put on one zero, their energies agreed within 0.13 meV per atom in nine of ten, but about one magnetic run in fifty ended in another state."}, "notes": ["A learned potential took the relaxation's first steps, and DFT finished it. No distortion of lower symmetry was looked for, except any that an order of spins or orbitals brings, so the crystal may be unstable against one.", "The hull is built from a list of measured and predicted phases of these elements, in the same method. Most of those were relaxed by a learned potential and then loosely by DFT, which in a few left the potential's cell as it was.", "In our tests the cohesive energies of 22 transition metals missed by 0.4 eV per atom on average, and a compound carries its elements' errors in proportion.", "The states at the Fermi level are averaged over about 0.1 eV.", "A label such as Co1 counts that element's sites, in the structure's order.", "The formation energy is relative to ferromagnetic fcc Co (lower in r²SCAN than its usual form) and α-Ga.", "r²SCAN puts the magnetic metals Cr, Fe and Co too low in energy beside many of their compounds, so one that has been made can seem unstable, most of all where that element is among its competing phases. In our tests, the formation energies of CoSb, Co₂P, Zr₂Co, HfCo₂, FeGe, FeSi and Cr₃Si lay about 0.1 to 0.2 eV per atom above measured ones, but those of Pt's alloys with Cr or Fe (CrPt₃, FePt, FePt₃ and Fe₃Pt) lay about as far below."], "caution": "Some of these results are doubtful; see the notes after them.", "values": {"formation_energy_eV_per_atom": -0.136, "energy_above_hull_meV_per_atom": 68, "cohesive_energy_eV_per_atom": 3.6, "band_gap_eV": 0.0, "states_at_fermi_level_per_eV_per_atom": 0.27, "unenhanced_sommerfeld_coefficient_mJ_per_K2_per_mol_of_atoms": 0.64, "density_g_per_cm3": 8.12, "volume_Å3_per_atom": 13.52, "magnetic_order": "antiferromagnetic", "kind_of_order_is_decided_in_this_method": true, "net_moment_μB_per_formula_unit": 0.0, "dimensions_of_bonding": 3, "is_polar": false, "nearest_neighbours_Å": {"Co–Ga": 2.36}, "neighbours": {"Co1": "9 Ga at 2.36 to 2.61 Å", "Co2": "9 Ga at 2.46 to 2.71 Å and 1 Co at 2.47 Å", "Ga1": "6 Co (2 at 2.36 and 4 at 2.55 Å) and 5 Ga (1 at 2.49, 2 at 2.90 and 2 at 2.95 Å)", "Ga2": "5 Co (1 at 2.37 and 4 at 2.56 Å) and 5 Ga (1 at 2.49 and 4 at 2.70 Å)", "Ga3": "4 Co (1 at 2.44, 2 at 2.46 and 1 at 2.50 Å) and 5 Ga (2 at 2.59, 2 at 2.61 and 1 at 2.90 Å)", "Ga4": "4 Co (1 at 2.55, 2 at 2.61 and 1 at 2.71 Å) and 7 Ga at 2.59 to 2.96 Å"}, "lowest_mixture_of_other_formulas": [{"formula": "CoGa3", "space_group": "P4_2/mnm", "share_of_atoms": 0.667, "formation_energy_eV_per_atom": -0.187, "structure_is_from": "the Materials Project"}, {"formula": "CoGa", "space_group": "Pm-3m", "share_of_atoms": 0.333, "formation_energy_eV_per_atom": -0.189, "structure_is_from": "the Materials Project"}], "energy_above_that_mixture_meV_per_atom": 52}, "structure": {"cell": {"a": 3.717, "b": 12.632, "c": 10.367}, "sites": [["Co", "4c", 0, 0.1417, 0.25], ["Co", "8f", 0, 0.3547, 0.1306], ["Ga", "4c", 0, 0.7572, 0.25], ["Ga", "4c", 0, 0.9541, 0.25], ["Ga", "8f", 0, 0.179, 0.0189], ["Ga", "8f", 0, 0.4444, 0.6071]], "relaxed_in": "r²SCAN", "before_relaxation": {"source": "a guess, made by putting other elements into another crystal's structure, and relaxing or resizing it with learned potentials", "space_group": "Cmcm", "cell": {"a": 3.698, "b": 12.64, "c": 10.377}, "sites": [["Co", "4c", 0, 0.1423, 0.25], ["Co", "8f", 0, 0.3556, 0.1282], ["Ga", "4c", 0, 0.7591, 0.25], ["Ga", "4c", 0, 0.9544, 0.25], ["Ga", "8f", 0, 0.1789, 0.0192], ["Ga", "8f", 0, 0.4452, 0.6068]]}}, "notes_on_the_results": {"notes": ["The crystal lies 68 meV per atom above another structure of this formula, one built by analogy with a form of CoZnGa, in space group P4/mmm. That structure has a formation energy of −0.204 eV per atom and 14.6 Å³ per atom, and is listed with 3 atoms in its primitive cell. On its own mesh of k-points, that structure's gap is zero in r²SCAN.", "The relaxed crystal is itself among the listed phases, one built by analogy with a form of IrGa₂.", "DFT often gives a metal weak moments that the real one lacks, so this one's may not be real.", "Its electrons could fill whole bands, but these overlap the next by at least 1.83 eV."]}, "run_times": {"relaxation_and_ground_state": ["The learned potential PET-OMat, first guess at the structure, which DFT may not use (18 atoms): 8 s on 4 vCPUs (AMD EPYC).", "r²SCAN single point, 4 runs (18 atoms): from 19 s (192 k-points, light settings) to 70 s (48 k-points, spin-polarised) on 4 vCPUs (Intel Xeon), summing to 2.9 min.", "r²SCAN single point, 23 runs: from 10 s (18 atoms, 432 k-points) to 1.8 min (36 atoms, 96 k-points, spin-polarised, light settings) on 16 vCPUs, summing to 19 min.", "r²SCAN relaxation, 5 runs (18 atoms, 180 k-points, spin-polarised): from 38 s (7 steps) to 2.2 min (9 steps) on 16 vCPUs, summing to 5.2 min.", "r²SCAN single point with band energies (18 atoms, 432 k-points, bands at 181 k-points, spin-polarised): 63 s on 16 vCPUs (AMD EPYC).", "Together these used 6.9 vCPU-hours."]}}